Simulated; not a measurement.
{"formula": "NaPr3Ge4O13", "space_group": "P-1", "property": "band gap", "method": {"name": "HSE06, without phonons or spin–orbit coupling", "program": "our DFT code", "known_error": "In our tests on crystals other than halides to which it gave 4 to 6 eV, HSE06 missed 14 measured band gaps by 0.4 eV on average, nearly always too narrow, and 28 edges of absorption by as much, either way."}, "notes": ["HSE06's band edges were sought on its k-mesh, at points where the ground state's bands lie at or near their edges, and where its own levels pointed to a narrower gap. So a place that symmetry doesn't fix is usually taken from those bands, and is only rough.", "Real 4f levels can lie within the gap, and absorb light below it.", "Coordinates of k are in the reciprocal axes of the conventional cell.", "The remaining notes are on the crystal's structure and ground state.", "Pr is calculated as trivalent, with its 4f electrons held in the core, so their moment and levels are left out. Its PAW file is pslibrary's, regenerated with an added f projector that was set by agreement with VASP.", "Pr's filled 4f level can really lie above the anions' bands, and narrow the gap greatly. Pr₂O₃'s measured optical gap is 3.9 eV (quoted by Boust et al., arXiv:2110.00400), while in our test HSE06 gave 5.3 with Pr's 4f shell frozen."], "values": {"band_gap_eV": 5.27, "gap_type": "indirect, but nearly direct", "valence_top_at": "near k = (0.18, −0.34, 0.05)", "conduction_bottom_at": "Γ", "least_direct_gap_eV": 5.28, "least_direct_gap_at": "Γ"}, "structure": {"cell": {"a": 6.884, "b": 7.122, "c": 11.959, "alpha": 102.26, "beta": 98.69, "gamma": 91.27}, "sites": [["Na", "2i", 0.1243, 0.3089, 0.3489], ["Pr", "2i", 0.0495, 0.8254, 0.3539], ["Pr", "2i", 0.2784, 0.5881, 0.8649], ["Pr", "2i", 0.4465, 0.9609, 0.1666], ["Ge", "2i", 0.1158, 0.1022, 0.8997], ["Ge", "2i", 0.2251, 0.4376, 0.1226], ["Ge", "2i", 0.3091, 0.6558, 0.5951], ["Ge", "2i", 0.4059, 0.2231, 0.5656], ["O", "2i", 0.0506, 0.2912, 0.0097], ["O", "2i", 0.0644, 0.5133, 0.2201], ["O", "2i", 0.1019, 0.9898, 0.1929], ["O", "2i", 0.1499, 0.6139, 0.4678], ["O", "2i", 0.1892, 0.0809, 0.5179], ["O", "2i", 0.2464, 0.2262, 0.8178], ["O", "2i", 0.2453, 0.808, 0.7158], ["O", "2i", 0.2868, 0.9518, 0.9553], ["O", "2i", 0.322, 0.4375, 0.6491], ["O", "2i", 0.3563, 0.609, 0.0726], ["O", "2i", 0.4081, 0.8537, 0.3446], ["O", "2i", 0.408, 0.2938, 0.1676], ["O", "2i", 0.4543, 0.2829, 0.4345]], "relaxed_in": "r²SCAN", "starting_structure": "a calculated one from the Materials Project"}, "ground_state": {"method": "r²SCAN", "program": "our DFT code", "energy_above_hull_meV_per_atom": 0, "band_gap_eV": 4.16, "magnetic_order_without_4f_moments": "none"}, "run_times": {"this_property": ["Our DFT code, HSE06 single point with band energies (42 atoms, 12 k-points, bands at 7 k-points): 10 min on 16 vCPUs (AMD EPYC)."]}}